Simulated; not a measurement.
{"formula": "C7H8O2S", "space_group": "P-1", "property": "band gap", "method": {"name": "HSE06, without phonons or spin–orbit coupling, but for the values that name the coupling", "program": "dft", "known_error": ""}, "notes": ["HSE06's band edges were sought on its k-mesh, at points where the ground state's bands lie at or near their edges, and where its own levels pointed to a narrower gap. So a place that symmetry doesn't fix is usually taken from those bands, and is only rough.", "Coordinates of k are in the reciprocal axes of the conventional cell."], "values": {"band_gap_eV": 3.55, "gap_type": "indirect", "valence_top_at": "zone-boundary point k = (0, 0.5, 0)", "conduction_bottom_at": "near k = (0.11, −0.14, 0.19)", "least_direct_gap_eV": 3.6, "least_direct_gap_at": "near k = (0.09, −0.2, 0.25)", "band_gap_with_spin_orbit_eV": 3.55}, "structure": {"cell": {"a": 7.462, "b": 7.532, "c": 7.836, "alpha": 61.42, "beta": 63.9, "gamma": 89.05}, "sites": [["C", "2i", 0.0115, 0.2708, 0.0064], ["C", "2i", 0.0465, 0.7486, 0.1383], ["C", "2i", 0.0488, 0.7695, 0.427], ["C", "2i", 0.0682, 0.2403, 0.6717], ["C", "2i", 0.2353, 0.3063, 0.9406], ["C", "2i", 0.2481, 0.765, 0.3121], ["C", "2i", 0.3656, 0.2109, 0.412], ["H", "2i", -0.0078, 0.7753, 0.5766], ["H", "2i", 0.257, 0.3544, 0.0422], ["H", "2i", 0.2837, 0.1616, 0.9674], ["H", "2i", 0.2842, 0.0663, 0.4508], ["H", "2i", 0.3304, 0.4242, 0.764], ["H", "2i", 0.37, 0.3443, 0.2655], ["H", "2i", 0.3688, 0.7683, 0.3523], ["H", "2i", 0.522, 0.2049, 0.3809], ["O", "2i", 0.1199, 0.7401, 0.8213], ["O", "2i", 0.267, 0.2372, 0.5993], ["S", "2i", 0.2981, 0.7534, 0.0839]], "relaxed_in": "r²SCAN+rVV10", "starting_structure": "a measured one from the Crystallography Open Database"}, "ground_state": {"method": "r²SCAN+rVV10", "program": "dft", "energy_above_hull_meV_per_atom": 213, "band_gap_eV": 2.8, "magnetic_order": "none"}, "notes_on_the_results": {"notes": ["Spin–orbit coupling doesn't change the gap in r²SCAN on this structure, and so is taken not to change HSE06's.", "The remaining notes are on the crystal's structure and ground state.", "Its volume ends 9% smaller than in the measured structure from which it began. The calculation leaves out thermal and zero-point expansion."]}, "run_times": {"this_property": ["HSE06 single point with band energies (36 atoms, 3×3×3 k-mesh, bands at 9 k-points): 24 s on 16 vCPUs (AMD EPYC).", "r²SCAN single point, 2 runs (36 atoms): 7 s (3×3×3 k-mesh) and 9 s (120 k-points) on 16 vCPUs (AMD EPYC).", "r²SCAN single point with band energies, 3 runs (36 atoms, 3×3×3 k-mesh): from 6 s (bands at 30 k-points) to 9 s (bands at 45 k-points) on 16 vCPUs (AMD EPYC), summing to 24 s.", "r²SCAN+SOC single point with band energies (36 atoms, 3×3×3 k-mesh, with a search for the band edges over many further k-points): 7 s on 16 vCPUs (AMD EPYC).", "Together these used 19 vCPU-minutes.", "Of these, the runs added for a study of the band edges with spin–orbit coupling (methods run: r²SCAN, r²SCAN+SOC) used 13 vCPU-minutes.", "A calculation may also rest on runs that weren't added for it."]}}